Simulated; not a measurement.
{"formula": "BaCa2ZnS4", "space_group": "Cmcm", "property": "effective masses", "method": {"name": "r²SCAN without spin–orbit coupling or phonons, as the bare bands' conductivity masses, averaged over each edge's carriers at 300 K", "program": "The DFT code and BoltzTraP2 26.3.1", "known_error": "In our tests against HSE06 with spin–orbit coupling, r²SCAN's mean masses were 8% off for the electrons of 12 semiconductors and 13% off for the holes of nine, which were mostly too light."}, "notes": ["A carrier's mass is the harmonic mean over directions.", "The distance to the next band is the least at one k-point, among the states within 0.1 eV of the edge.", "Coordinates of k are in the reciprocal axes of the conventional cell.", "The remaining notes are on the crystal's structure and ground state.", "The gap in r²SCAN is typically 20 to 30% too narrow, by our tests."], "structure": {"cell": {"a": 4.047, "b": 13.739, "c": 13.954}, "sites": [["Ba", "4c", 0, 0.1118, 0.25], ["Ca", "8f", 0, 0.3702, 0.0508], ["Zn", "4c", 0, 0.8383, 0.25], ["S", "4a", 0, 0, 0], ["S", "4c", 0, 0.4323, 0.25], ["S", "8f", 0, 0.2634, 0.6191]], "relaxed_in": "r²SCAN", "starting_structure": "a calculated one from the Alexandria database"}, "values": {"electron_mass_mₑ": 0.46, "electron_masses_by_direction_mₑ": {"along a": 0.26, "along b": 0.58, "along c": 0.97}, "electron_density_of_states_mass_mₑ": 0.52, "effective_density_of_conduction_states_at_300_K_per_cm3": 9.4e+18, "conduction_bottom_at": "zone-boundary point k = (0, 1, 0)", "distance_to_the_next_conduction_band_eV": 0.2, "hole_mass_mₑ": 1.0, "hole_masses_by_direction_mₑ": {"along c": 0.52, "along a": 1.7, "along b": 2.1}, "hole_density_of_states_mass_mₑ": 1.3, "effective_density_of_valence_states_at_300_K_per_cm3": 3.5e+19, "valence_top_at": "Γ", "distance_to_the_next_valence_band_eV": 0.0}, "ground_state": {"method": "r²SCAN", "program": "dft", "energy_above_hull_meV_per_atom": 27, "magnetic_order": "none"}, "run_times": {"this_property": ["r²SCAN single point with band energies, 6 runs (16 atoms, 24 k-points): from 11 s (bands at 40 k-points) to 28 s (bands at 320 k-points) on 16 vCPUs (AMD EPYC), summing to 1.9 min.", "BoltzTraP2, band interpolation and Boltzmann transport (16 atoms, 7 bands, 492 irreducible k-points): 20 s on 4 vCPUs (AMD EPYC).", "Together these used 32 vCPU-minutes."]}}